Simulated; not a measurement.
{"formula": "Y2Zn2Te", "space_group": "P-6m2", "property": "electric field gradients and quadrupole couplings", "method": {"name": "r²SCAN", "program": "dft", "known_error": "In our tests on 74 crystals, 83 quadrupole couplings of various elements lay typically 10% from the measured ones, and within 25% four times in five, though small ones can be far off."}, "notes": ["The gradients are for atoms at rest. Vzz is the tensor's principal value of largest size. A coupling is the size of eQVzz/h, for the isotope's tabulated quadrupole moment Q (Stone, IAEA, INDC(NDS)-0833, 2021). A site's number counts its element's sites in the structure's order.", "Spin–orbit coupling is left out, which can move the gradients at and beside Te. In our tests it moved some heavy elements' by next to nothing, and Bi's in Bi₂Se₃ by over half."], "caution": "Some of these results are doubtful; see the notes after them.", "values": {"sites": {"Y": {"Vzz_1e21_V_per_m2": -2.43, "asymmetry": 0.0}, "Zn1": {"Vzz_1e21_V_per_m2": 9.16, "asymmetry": 0.0, "Vzz_axis": "along c", "isotope": "67Zn", "quadrupole_coupling_size_MHz": 27.0, "highest_NQR_line_MHz": 8.1}, "Zn2": {"Vzz_1e21_V_per_m2": 1.2, "asymmetry": 0.0, "Vzz_axis": "along c", "isotope": "67Zn", "quadrupole_coupling_size_MHz": 3.55, "highest_NQR_line_MHz": 1.07}, "Te": {"Vzz_1e21_V_per_m2": 4.63, "asymmetry": 0.0}}}, "structure": {"cell": {"a": 4.256, "c": 7.772}, "sites": [["Y", "2g", 0, 0, 0.241], ["Zn", "1c", "1/3", "2/3", 0], ["Zn", "1e", "2/3", "1/3", 0], ["Te", "1d", "1/3", "2/3", 0.5]], "relaxed_in": "r²SCAN", "starting_structure": "a calculated one from the Open Quantum Materials Database"}, "ground_state": {"method": "r²SCAN", "program": "dft", "energy_above_hull_meV_per_atom": 0, "magnetic_order": "none"}, "notes_on_the_results": {"notes": ["At Y and Te, a coarser mesh of k-points may change the gradient by up to a quarter, or by 0.04 × 10²¹ V/m² where it is small."]}, "run_times": {"this_property": ["r²SCAN single point with electric field gradients, 2 runs (5 atoms): 25 s (1,800 k-points) and 32 s (3,971 k-points) on 4 vCPUs (AMD EPYC)."]}}